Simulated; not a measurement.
{"formula": "Ca4EuO(BO3)3", "space_group": "Cm", "property": "a calculation that gave no result", "of": {"calculation": "a search for hops in a learned potential", "settings": {"ion": "Ca", "by": "interstitial"}}, "method": {"name": "a search for hops in a learned potential, for the crystal as relaxed in r²SCAN", "program": "UPET 0.3.1, and the DFT code"}, "notes": ["The remaining notes are on the crystal's structure and ground state.", "r²SCAN puts Eu's filled 4f levels too high, which narrows the gap of a compound of divalent Eu or closes it, and its volume can be 5% too small. It also binds trivalent Eu too weakly, by about 0.6 eV for each Eu atom beyond its usual error, in our test against measurement.", "Beside the open 4f shell of trivalent Ce, Eu or Yb, the gap in r²SCAN usually opens at the 4f levels, and was 4 to 8 times too narrow in our tests on five oxides.", "r²SCAN can choose the wrong magnetic order, or give one to a crystal that really has none."], "caution": "The crystal's structure or ground state is in some doubt; see the notes after the results.", "structure": {"cell": {"a": 8.057, "b": 16.033, "c": 3.567, "beta": 101.4}, "sites": [["Ca", "4b", 0, 0.113, 0], ["Ca", "4b", 0.1246, 0.3168, 0.3321], ["Eu", "2a", 0.3587, 0, 0.6734], ["B", "2a", 0.7336, 0, 0.3737], ["B", "4b", 0.3123, 0.194, 0.7569], ["O", "2a", 0.1841, 0, 0.0874], ["O", "2a", 0.5586, 0, 0.2772], ["O", "4b", 0.1552, 0.17, 0.5595], ["O", "4b", 0.3283, 0.2687, 0.9503], ["O", "4b", 0.32, 0.4255, 0.4212], ["O", "4b", 0.4523, 0.1442, 0.756]], "relaxed_in": "r²SCAN", "starting_structure": "a calculated one from the Open Quantum Materials Database"}, "ground_state": {"method": "r²SCAN", "program": "dft", "energy_above_hull_meV_per_atom": 0, "magnetic_order": "ferromagnetic", "kind_of_order_is_decided_in_this_method": false}, "notes_on_the_results": {"notes": ["No barrier is given for interstitial Ca, since the search in the learned potential failed to reach the saddle of a hop that may decide the barrier. So DFT had no sound path to calculate. The search ran in the learned potential PET-OMat, in a supercell of 54 atoms that repeats every 9.4 Å, with the crystal's lattice held. The interstitial and its saddles were then relaxed again in a cell of 324 atoms (16.2 Å), whose energies are given. The potential has no notion of charge. The interstitial can rest in several forms. Form A is at (0.16, 0.42, 0.83), with 6 O at 2.09 to 2.42 Å and 2 B at 2.42 Å. Form B, which is 0.18 eV higher, is at (0.56, 0.47, 0.50), with 5 O at 2.06 to 2.38 Å, 1 more O at 2.79 Å, 1 B at 2.63 Å, 1 Eu at 2.84 Å and 4 Ca at 2.76 to 3.05 Å. Form C, which is 0.05 eV higher, is at (0.84, 0.39, 0.24), with 5 O at 2.14 to 2.28 Å and 2 B at 2.36 to 2.54 Å. Form D, which is 0.41 eV higher, is at (0.63, 0.00, 0.91), with 2 B at 2.26 to 2.37 Å and 6 O at 2.27 to 2.57 Å. Form E, which is 0.51 eV higher, is a pair of Ca atoms 2.74 Å apart that share one Ca1 site. Form F, which is 0.32 eV higher, is at (0.97, 0.22, 0.53), with 6 O at 2.13 to 2.45 Å and 2 B at 2.39 to 2.66 Å. Energies are counted from the interstitial's lowest form. The interstitial's lowest hops are one from form A to form D, of 1.36 Å along ⟨1 2 −2⟩, with its saddle at 0.47 eV; one from form B to form F, in which 2 atoms move together, by 3.00 and 2.53 Å, at 0.49 eV (0.81 in the smaller cell); one from form B to form F, in which 2 atoms move together, by 2.53 and 2.35 Å, at 0.50 eV (0.84 in the smaller cell); one from form A to form F, in which 2 atoms move together, by 2.53 and 2.22 Å, at 0.51 eV (0.91 in the smaller cell); one from form C to form E, in which 2 atoms move together, by 2.12 and 1.48 Å, at 0.53 eV. Of 80 candidate hops, 35 were followed to a saddle, and 16 of those proved to be several hops in a row. The search dropped 8 of the 80 beforehand, for lying over about 5 eV halfway or for sliding to another resting place. As the potential relaxes them, without DFT, the hops that it followed to a saddle cross the crystal along b at 0.51 eV, which is at best an upper limit. That figure doesn't count as a value. Halfway along, and roughly relaxed by the potential in the smaller cell, 4 hops whose saddles weren't reached lie at 0.25 eV, 0.41 eV (though its saddle is probably over 0.58), 0.71 eV and 0.71 eV. The search broke down there, so that is no result. Every barrier, place, length and energy here, but the perfect crystal's, comes from structures that the learned potential relaxed and DFT didn't. Fixed settings of the search for hops, unless a run says otherwise: BFGS relaxes the defect's forms to 0.015 eV/Å or for 150 steps, whichever comes first. Each hop is first relaxed halfway along, in up to 5 of the roomiest ways past the atoms in between. Only hops that may bear on a barrier, and a few more, get a band, by one of those ways. Another way gets one only if its middle lies below that band's top, so a lower way can be missed. A band starts with 5 to 9 images between its ends, and has springs of 1 eV/Å² and the improved tangent. FIRE moves it to 0.3 eV/Å or for 25 steps, and then, with its top image climbing and looser limits for the others, to 0.04 eV/Å or for 80 steps. A band that passes a resting place is split there. A top image that hasn't settled is then moved on its own, by BFGS. A hop is given up if its ends relax to other places, if over 0.12 eV/Å is left on its top image, or if an atom jumps over 2.2 Å between images. In a larger cell BFGS relaxes each form and saddle to 0.01 eV/Å or for 110 steps, with a saddle kept from moving along its unstable mode, or along its band if none is found. It counts as lost there if its fastest atom's distance to one of its 4 nearest neighbours changes by over 0.3 Å. Any band still running 120 minutes into the search is stopped, and so is any relaxation at 180 minutes. Fixed settings of the denser bands in PET-OMat: up to 12 hops that still have no saddle, and may decide the easiest path or the barrier that was asked for, get such bands from two starts, and keep the lower. Those have 7 to 35 images between their ends, whatever number the run has set, and springs of 5 eV/Å². FIRE moves them whole for up to 250 steps, and only then do their top images climb, by BFGS. They are given up 220 minutes into the search, and in this potential the search's other two limits on time are 180 minutes longer than usual. Within one search, any second potential only recalculates the energies, with no atom moved, and its figures aren't given here.", "The remaining notes are on the crystal's structure and ground state.", "Its Eu has a moment of about 6 μB, which marks it as trivalent, or nearly so. The real trivalent ion has no moment in its ground state, since its orbital moment, which is left out here, cancels its spin. r²SCAN also puts its one empty majority-spin 4f level at or just above the Fermi level, which closes any real gap or makes it far too narrow.", "The magnetic order is undecided, since the lowest states are too close to rank with confidence."]}, "run_times": {"this_calculation": ["The learned potential PET-OMat, relaxations and nudged elastic bands for an interstitial's hops, then single points of the smaller cell in MACE-MPA-0 (55 atoms, at least 35 paths, minima and saddles relaxed again with 325 atoms): 4.3 h on 16 vCPUs (AMD EPYC)."]}}